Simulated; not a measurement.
{"material": "amorphous SiO₂/largely crystalline HfO₂ with an oxide layer of 50% Lu and 50% Nd", "family": "dipole layers between amorphous silica and largely crystalline hafnia", "design": {"dopant": "Lu", "codopant": "Nd", "share": 50}, "added_cations_1e14_per_cm2": {"Lu": 3.63, "Nd": 3.63}, "method": "Learned potentials made this structure. NEP89 quenched the two films, and PET-MAD relaxed them, and then, with every mass set to 25 u, melted the middle of the stack at 5000 K, held it at 3200 K for 4.5 ps, cooled it to 1400 K in 9 ps and then to 100 K, and relaxed it. r²SCAN in our DFT code at 500 eV (PAW, Γ point, dipole correction) then relaxed it for up to 12 steps, towards 0.12 eV/Å. Atoms tagged 0 stayed where the potentials put them, and those tagged 2 moved as one body. The undoped stacks' and crystalline oxides' values were calculated beforehand in our DFT code, with the same PAW files. A threshold shift is the vacuum step of a blank, which is the same stack with a layer of HfO₂, less this stack's. The learned potential is poor for open 4f shells, so it melted La in place of Nd, and only the DFT relaxation tells the two apart. There Nd is trivalent, with its 4f electrons held in the core, so their levels are left out of the gap.", "check_against_measurements": "This method missed its check: for six elements, differences between mean shifts were 0.32 V off, where 0.25 was allowed and predicting no change gives 0.44. That supports a large change's direction, and not its size. The other quantities are unchecked. No measured shift was compared for Lu. No measured shift was compared for Nd.", "limits": "There is no silicon channel, gate metal or fixed charge, and the layer was put at the interface by hand. The potentials have no explicit long-range electrostatics. PET-MAD's energies favour large dipoles more than r²SCAN's do, so it probably exaggerates differences between layers. The slab's free faces can set its gap. The melt's height is fixed by an assumed volume for each oxide, which the added thickness mostly repeats.", "note": "This is one small glass. Its step scatters from glass to glass by 0.6 to 1.2 V, depending on the layer, so only the mean of many is a prediction. A state's shares are as our DFT code divides it among the atoms, and another division would give other shares.", "caution": "Some of these results are doubtful; see the notes after them.", "zero_of_the_shifts": "The blank only adds HfO₂ to HfO₂, which should shift nothing, yet its vacuum step lies 0.26 ± 0.05 V from that of the stack with no layer, for an unknown cause. So the zero of these shifts is unsure by about that much, and those from the blank were mostly more negative than the measured ones.", "threshold_shift_of_all_cells_V": {"mean": -0.295, "standard_error": 0.064, "cells": 128, "mean_from_the_stack_with_no_layer": -0.03}, "r2SCAN": {"vacuum_step_hafnia_less_silica_eV": -1.27, "slab_gap_eV": 4.139, "highest_filled_state_shares": {"Si": 0.0, "O": 0.96, "Hf": 0.04, "Lu": 0.0, "Nd": 0.0}, "lowest_empty_state_shares": {"Si": 0.01, "O": 0.5, "Hf": 0.15, "Lu": 0.03, "Nd": 0.31}, "threshold_shift_V": -0.647, "largest_force_left_eV_per_angstrom": 0.077, "dopants": {"Lu": {"effective_coordination_number": 5.27, "oxygen_bond_angstrom": 2.201, "share_of_its_oxygens_on_Si": 0.33, "share_of_its_oxygens_on_Hf": 0.62}, "Nd": {"effective_coordination_number": 5.35, "oxygen_bond_angstrom": 2.411, "share_of_its_oxygens_on_Si": 0.26, "share_of_its_oxygens_on_Hf": 0.68}}, "Si_O_Si_bridges": 44, "oxygens_on_one_Si": 8, "O_O_bonds": 0}, "structure_from_the_learned_potentials": {"cell_angstrom": [10.5, 10.5, 29.0], "elements": "Si Si O O Si O Si O O O O O Si O O O Si O O O O Si O O Si O O O O O Si O O O O O O Si O O Si O O O Si O O O O O O Si O Si O O O Si O Si Si O Si Si Si Si Si O Si O Si O O O O Hf O Hf O O Hf O O Hf Hf Hf O Hf Hf O Hf O O O O O O O O Hf Hf O O O Hf Hf O Hf O O O O O Hf O O Hf Hf O O O Hf O O O O O Hf O O O Hf Hf O O O O Hf Hf Hf O O O O O O O O O Lu Nd Lu O O O O O O Nd Lu O Lu Nd Nd", "tags": "11101100101010010100111100111001100011101110011100100000011110100000011022212222111112112111122221212221221222112112221111211121112221221121212111111111111111111111", "positions_angstrom": [[5.638, 8.29, 11.048], [0.729, 2.813, 11.766], [9.596, 7.527, 9.88], [8.092, 8.083, 7.639], [0.119, 2.456, 8.912], [2.504, 10.435, 13.119], [3.524, 4.917, 7.665], [3.116, 3.634, 6.72], [1.513, 7.074, 10.918], [4.098, 6.416, 5.173], [5.171, 3.336, 11.053], [0.769, 2.7, 5.744], [0.177, 8.015, 10.983], [2.774, 8.664, 6.143], [2.64, 6.227, 7.306], [7.349, 2.185, 9.799], [5.498, 5.743, 5.805], [0.402, 3.343, 10.274], [1.29, 6.825, 5.217], [4.812, 10.078, 5.737], [3.43, 5.263, 11.578], [4.337, 4.584, 10.421], [6.882, 7.283, 10.521], [3.388, 0.502, 10.65], [6.309, 0.128, 5.931], [5.06, 5.32, 7.312], [5.488, 9.554, 10.0], [2.31, 2.436, 12.131], [3.333, 4.374, 9.173], [6.863, 2.955, 7.374], [2.055, 2.389, 6.7], [5.072, 1.575, 9.018], [3.742, 0.729, 15.89], [10.346, 6.828, 7.558], [1.585, 2.335, 8.258], [8.13, 5.674, 8.652], [0.544, 9.575, 10.721], [6.793, 3.073, 11.065], [7.067, 2.306, 12.496], [6.619, 6.899, 5.749], [9.919, 0.252, 10.847], [9.989, 1.06, 9.428], [6.043, 8.682, 12.53], [3.594, 10.123, 8.172], [2.75, 7.057, 5.912], [7.532, 4.548, 11.0], [5.509, 5.445, 9.727], [4.118, 7.666, 11.087], [6.418, 1.572, 5.172], [9.166, 7.465, 5.317], [8.527, 10.204, 11.322], [3.431, 10.082, 6.566], [10.021, 4.987, 5.807], [7.791, 7.989, 6.032], [2.642, 0.963, 6.202], [6.151, 4.342, 5.198], [6.517, 0.387, 7.516], [2.906, 6.813, 11.751], [9.923, 7.87, 12.399], [4.417, 0.15, 9.449], [6.088, 1.585, 13.615], [9.66, 3.036, 7.727], [7.067, 5.756, 9.956], [9.029, 7.041, 8.478], [10.364, 6.546, 5.947], [6.956, 3.012, 5.741], [6.589, 1.735, 8.402], [8.534, 3.008, 5.345], [9.867, 3.431, 6.152], [0.063, 3.658, 12.962], [3.164, 0.996, 12.143], [7.341, 9.453, 5.479], [6.018, 7.43, 23.822], [8.41, 9.179, 21.815], [3.21, 0.43, 23.77], [8.174, 5.997, 19.415], [5.689, 2.18, 22.011], [9.827, 0.426, 22.3], [6.018, 0.43, 23.822], [3.161, 9.181, 21.813], [2.821, 5.212, 16.205], [10.146, 8.532, 17.953], [10.157, 0.526, 20.116], [3.794, 3.147, 18.709], [0.847, 2.22, 19.799], [7.162, 9.179, 23.4], [4.959, 7.589, 20.23], [6.572, 2.321, 19.998], [4.576, 7.43, 22.295], [6.404, 6.212, 18.251], [8.946, 9.728, 19.022], [8.622, 7.773, 14.718], [7.703, 8.198, 19.476], [5.689, 5.679, 22.01], [3.16, 2.181, 21.813], [0.768, 0.427, 23.825], [3.16, 5.683, 21.813], [5.729, 2.4, 18.029], [8.458, 3.931, 23.774], [1.282, 5.692, 19.96], [1.914, 5.677, 23.4], [6.018, 3.931, 23.824], [0.439, 9.178, 22.012], [4.555, 1.485, 12.942], [7.163, 5.679, 23.4], [1.913, 2.178, 23.4], [10.284, 3.965, 20.161], [7.163, 2.179, 23.401], [0.768, 3.928, 23.828], [3.209, 3.93, 23.768], [8.303, 10.192, 17.164], [1.689, 9.707, 16.79], [8.41, 2.181, 21.816], [1.408, 7.773, 17.564], [1.161, 1.818, 15.143], [3.21, 7.43, 23.771], [9.826, 7.428, 22.3], [4.577, 3.931, 22.296], [9.383, 0.155, 14.352], [7.526, 3.963, 19.42], [4.144, 5.02, 17.851], [4.549, 7.02, 18.385], [0.438, 5.678, 22.014], [5.231, 8.983, 17.985], [4.053, 4.655, 14.864], [2.883, 3.126, 16.753], [0.438, 2.178, 22.015], [9.936, 2.048, 14.269], [4.953, 3.625, 20.231], [2.501, 7.224, 19.235], [0.77, 7.428, 23.825], [1.915, 9.176, 23.399], [9.826, 3.927, 22.301], [4.994, 0.559, 20.242], [8.459, 7.43, 23.775], [8.459, 0.428, 23.773], [1.094, 5.688, 17.865], [5.955, 9.346, 19.842], [4.578, 0.431, 22.297], [1.988, 1.154, 16.92], [5.688, 9.181, 22.009], [7.34, 0.458, 19.438], [8.41, 5.682, 21.815], [8.935, 3.174, 15.564], [3.312, 7.232, 16.628], [5.774, 2.485, 14.945], [0.305, 2.146, 17.87], [1.044, 4.783, 15.405], [6.64, 0.206, 14.216], [8.016, 9.198, 13.1], [2.922, 8.907, 14.706], [9.648, 9.155, 15.851], [2.207, 3.898, 19.688], [0.844, 7.676, 15.538], [2.52, 7.102, 13.294], [10.432, 1.379, 11.993], [10.021, 6.81, 20.053], [2.589, 1.454, 18.862], [10.344, 6.264, 13.977], [10.323, 4.062, 17.007], [8.783, 5.375, 17.622], [3.56, 2.625, 14.673], [6.11, 0.416, 16.637], [6.727, 4.36, 16.92]]}, "structure_after_r2SCAN": {"cell_angstrom": [10.5, 10.5, 29.0], "elements": "Si Si O O Si O Si O O O O O Si O O O Si O O O O Si O O Si O O O O O Si O O O O O O Si O O Si O O O Si O O O O O O Si O Si O O O Si O Si Si O Si Si Si Si Si O Si O Si O O O O Hf O Hf O O Hf O O Hf Hf Hf O Hf Hf O Hf O O O O O O O O Hf Hf O O O Hf Hf O Hf O O O O O Hf O O Hf Hf O O O Hf O O O O O Hf O O O Hf Hf O O O O Hf Hf Hf O O O O O O O O O Lu Nd Lu O O O O O O Nd Lu O Lu Nd Nd", "tags": "11101100101010010100111100111001100011101110011100100000011110100000011022212222111112112111122221212221221222112112221111211121112221221121212111111111111111111111", "positions_angstrom": [[5.694, 8.341, 11.046], [0.804, 2.872, 11.755], [9.621, 7.561, 9.855], [8.092, 8.083, 7.639], [0.131, 2.5, 8.917], [2.548, 10.478, 13.097], [3.524, 4.917, 7.665], [3.116, 3.634, 6.72], [1.577, 7.162, 10.84], [4.098, 6.416, 5.173], [5.17, 3.374, 11.044], [0.769, 2.7, 5.744], [0.224, 8.074, 10.921], [2.774, 8.664, 6.143], [2.64, 6.227, 7.306], [7.336, 2.191, 9.799], [5.498, 5.743, 5.805], [0.454, 3.397, 10.264], [1.29, 6.825, 5.217], [4.812, 10.078, 5.737], [3.424, 5.329, 11.557], [4.333, 4.626, 10.421], [6.908, 7.312, 10.506], [3.398, 0.514, 10.627], [6.309, 0.128, 5.931], [5.06, 5.32, 7.312], [5.519, 9.583, 9.976], [2.386, 2.477, 12.134], [3.338, 4.385, 9.173], [6.863, 2.955, 7.374], [2.055, 2.389, 6.7], [5.064, 1.594, 8.995], [3.809, 0.735, 15.803], [10.346, 6.828, 7.558], [1.585, 2.335, 8.258], [8.13, 5.674, 8.652], [0.573, 9.637, 10.659], [6.791, 3.105, 11.049], [7.108, 2.368, 12.482], [6.619, 6.899, 5.749], [9.962, 0.314, 10.844], [9.982, 1.124, 9.435], [6.147, 8.758, 12.505], [3.594, 10.123, 8.172], [2.75, 7.057, 5.912], [7.526, 4.575, 10.98], [5.497, 5.496, 9.728], [4.174, 7.734, 11.144], [6.418, 1.572, 5.172], [9.166, 7.465, 5.317], [8.57, 10.288, 11.339], [3.431, 10.082, 6.566], [10.021, 4.987, 5.807], [7.791, 7.989, 6.032], [2.642, 0.963, 6.202], [6.151, 4.342, 5.198], [6.517, 0.387, 7.516], [2.926, 6.886, 11.735], [9.986, 7.931, 12.342], [4.429, 0.163, 9.433], [6.149, 1.639, 13.603], [9.66, 3.036, 7.727], [7.061, 5.783, 9.946], [9.029, 7.041, 8.478], [10.364, 6.546, 5.947], [6.956, 3.012, 5.741], [6.589, 1.735, 8.402], [8.534, 3.008, 5.345], [9.867, 3.431, 6.152], [0.139, 3.729, 12.942], [3.223, 1.015, 12.119], [7.341, 9.453, 5.479], [6.148, 7.53, 23.716], [8.54, 9.279, 21.709], [3.34, 0.529, 23.664], [8.304, 6.117, 19.298], [5.819, 2.28, 21.905], [9.957, 0.526, 22.194], [6.147, 0.53, 23.716], [3.291, 9.28, 21.707], [2.932, 5.283, 16.086], [10.276, 8.638, 17.934], [10.29, 0.622, 20.037], [3.928, 3.242, 18.597], [0.998, 2.305, 19.722], [7.292, 9.279, 23.294], [5.083, 7.67, 20.108], [6.698, 2.387, 19.914], [4.706, 7.53, 22.19], [6.553, 6.313, 18.12], [9.05, 9.813, 18.982], [8.752, 7.815, 14.692], [7.811, 8.27, 19.413], [5.819, 5.779, 21.904], [3.29, 2.281, 21.707], [0.898, 0.526, 23.72], [3.29, 5.783, 21.707], [5.858, 2.422, 17.936], [8.588, 4.03, 23.668], [1.43, 5.766, 19.878], [2.044, 5.777, 23.294], [6.148, 4.031, 23.718], [0.568, 9.278, 21.906], [4.636, 1.478, 12.898], [7.293, 5.779, 23.295], [2.043, 2.277, 23.294], [10.431, 4.05, 20.065], [7.292, 2.278, 23.295], [0.898, 4.028, 23.722], [3.339, 4.029, 23.662], [8.345, 10.25, 17.136], [1.739, 9.782, 16.709], [8.54, 2.28, 21.71], [1.509, 7.827, 17.519], [1.254, 1.923, 15.094], [3.34, 7.53, 23.666], [9.956, 7.527, 22.195], [4.707, 4.03, 22.19], [9.496, 0.209, 14.334], [7.639, 4.023, 19.26], [4.336, 5.083, 17.691], [4.709, 7.107, 18.25], [0.568, 5.777, 21.908], [5.366, 9.083, 17.867], [4.006, 4.71, 14.644], [2.993, 3.203, 16.664], [0.567, 2.278, 21.909], [10.013, 2.111, 14.245], [5.086, 3.716, 20.123], [2.646, 7.284, 19.15], [0.9, 7.527, 23.719], [2.045, 9.276, 23.293], [9.956, 4.027, 22.195], [5.102, 0.657, 20.137], [8.589, 7.53, 23.669], [8.589, 0.528, 23.667], [1.204, 5.766, 17.792], [6.057, 9.44, 19.739], [4.707, 0.531, 22.191], [2.093, 1.216, 16.859], [5.818, 9.28, 21.904], [7.473, 0.536, 19.448], [8.54, 5.781, 21.709], [8.995, 3.22, 15.55], [3.426, 7.316, 16.53], [5.814, 2.547, 14.918], [0.429, 2.224, 17.811], [1.123, 4.866, 15.344], [6.739, 0.277, 14.217], [8.124, 9.229, 13.096], [2.894, 8.981, 14.709], [9.725, 9.219, 15.847], [2.36, 3.99, 19.588], [0.941, 7.752, 15.505], [2.48, 7.17, 13.263], [10.512, 1.434, 11.98], [10.153, 6.896, 19.951], [2.728, 1.537, 18.774], [10.5, 6.385, 13.943], [10.436, 4.132, 16.943], [8.917, 5.475, 17.525], [3.558, 2.676, 14.558], [6.152, 0.5, 16.542], [6.904, 4.343, 16.942]]}, "notes_on_the_results": {"known_limit": "Where our DFT code holds a lanthanide's 4f shell in the core, it uses pslibrary's PAW files with an added f projector. That projector was set by agreement with VASP, so a repeat in VASP isn't wholly independent. "}, "run_times": ["melt and quench of 2 cells with the learned potential PET-MAD, 64 runs (164 atoms): 2,451 to 6,297 s each on 4 vCPUs (AMD EPYC, Intel Xeon).", "r²SCAN relaxation in our DFT code, 128 runs (164 atoms): 128 to 1,250 s each on 16 vCPUs (AMD EPYC, Intel Xeon).", "HSE06 single point in our DFT code, 4 runs (164 atoms): 422 to 1,020 s each on 16 vCPUs (AMD EPYC, Intel Xeon)."]}